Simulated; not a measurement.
{"formula": "BiPS4", "space_group": "Ibca", "property": "point defect", "of": {"defect": "Fe on Bi's site", "site": ["Bi", "8e", 0, 0.25, 0.1059]}, "method": {"name": "r²SCAN+rVV10 supercell at one k-point, searched from several starting structures in PBEsol, corrected for its size, and set against HSE06's band edges", "program": "VASP 6.6.1, with our DFT code for the band edges and the permittivity, and pydefect 0.10.1 for the correction", "known_error": "Twenty-nine levels of Ti to Cu, nearly all in tetrahedral semiconductors, were 0.2 eV from measured ones on average, but both in gaps of over 3.5 eV were 0.8 too high; formation energies were 0.5 eV off for Schottky and Frenkel pairs, nearly all in halides, and a like calculation of neutral oxygen vacancies was 0.8 eV off."}, "notes": ["The remaining notes are on the crystal's structure and ground state.", "Without spin–orbit coupling, the gap in r²SCAN+rVV10 of a compound of Pb, Bi or Po can be far wider than the real one, as it is in PbTe and Bi₂Te₃.", "With spin–orbit coupling a gap in r²SCAN+rVV10 is usually too narrow, so it needn't be nearer the real one than the gap without."], "caution": "Some of these results are doubtful; see the notes after them.", "values": {"host_band_gap_eV": 2.29, "stable_charges": [3, 2, 0, -1], "further_charges_may_be_stable": true, "transition_levels": [{"charges": "+3/+2", "above_valence_band_eV": 0.64, "below_conduction_band_eV": 1.65}, {"charges": "+2/0", "above_valence_band_eV": 0.97, "below_conduction_band_eV": 1.32}, {"charges": "0/-1", "above_valence_band_eV": 1.35, "below_conduction_band_eV": 0.93}], "formation_energy_with_fermi_level_at_valence_band_top_eV": {"+3": -1.49, "+2": -0.85, "+1": 0.58, "0": 1.08, "-1": 2.44, "-2": 4.86, "-3": 7.4}, "formation_energy_with_fermi_level_in_mid_gap_eV": 1.08, "growth_for_these_energies": {"favours_the_defect": "most", "chemical_potentials_from_elements_at_0_K_eV": {"Fe": -1.6, "Bi": -1.49}, "in_equilibrium_with": ["solid Bi₄(P₂S₆)₃ (structure by analogy)", "solid FeS₂ from the Materials Project", "solid P₄S₁₀ from the Materials Project"]}, "unpaired_electrons": {"+3": null, "+2": null, "0": 5, "-1": 4}, "capture_of_a_carrier": {"charge_before": -1, "captures": "hole", "zero_phonon_line_eV": 1.35, "relaxation_energy_eV": 0.41, "mean_phonon_energy_meV": 35, "huang_rhys_factor": 11.8, "classical_barrier_to_nonradiative_capture_eV": 0.54, "emission_peak_if_radiative_eV": 0.94, "emission_width_at_300_K_eV": 0.37}}, "structure": {"cell": {"a": 11.058, "b": 10.6, "c": 19.535}, "sites": [["Bi", "8e", 0, 0.25, 0.1059], ["Bi", "8e", 0, 0.25, 0.3624], ["P", "8c", 0.0366, 0, 0.25], ["P", "8d", 0.25, 0.2814, 0], ["S", "16f", 0.0707, 0.0046, 0.6646], ["S", "16f", 0.0958, 0.1108, 0.4964], ["S", "16f", 0.1409, 0.1584, 0.2578], ["S", "16f", 0.2404, 0.1738, 0.0864]], "relaxed_in": "r²SCAN+rVV10", "starting_structure": "a measured one from the Crystallography Open Database"}, "ground_state": {"method": "r²SCAN+rVV10", "program": "our DFT code", "energy_above_hull_meV_per_atom": 0, "magnetic_order": "none"}, "notes_on_the_results": {"notes": ["Charges from +3 to −3 were calculated, in a supercell of 48 atoms whose images lie 10.6 Å apart. There, at one mean-value k-point, away from Γ, VASP relaxed 40 defect structures with PBEsol, and then, with r²SCAN+rVV10, the best at each charge that the defect held. A relaxation stops, often at its first step in the second functional, once it is predicted to gain under 4 meV more in the first or 8 meV in the second, and that gain is counted. One that runs out of steps may have up to 50 meV left. The size correction (after Kumagai and Oba) uses a static permittivity taken as 25 to 96 by axis. In our DFT code's perturbation theory with r²SCAN a polar vibration is too near zero in frequency to fix the permittivity, and that vibration is taken as real and very soft. Of two sites it is on the one that is lowest at a charge of −1, by 0.04 eV in PBEsol. Its other charges were started only there, and on another site its levels may differ.", "Aligned by the mean electrostatic potential, HSE06's valence-band top lies 0.38 eV below r²SCAN+rVV10's, and its conduction-band bottom 0.13 eV above r²SCAN+rVV10's, whose gap is 1.78 eV with the supercell's settings. These values leave out spin–orbit coupling, which narrows the ground state's gap by 0.38 eV. Unless it is said below, a deep level stays put while those edges move, so its depth changes by that edge's shift.", "The level (+2/0) takes more than one electron at once (negative U), and there the charge +1 lies 0.47 eV higher.", "At a charge of −1, with four unpaired electrons and 92% of the atoms' spin on one Fe, it has 5 S at 2.41 to 2.61 Å, where Bi had 6 S at 2.80 to 2.95 Å (of which 1 S is now 3.62 Å away), and lies 0.7 Å off the site. At a charge of 0, with five unpaired electrons and 84% of the atoms' spin on one Fe, it has 5 S at 2.34 to 2.53 Å, where Bi had 6 S at 2.80 to 2.95 Å (of which 1 S is now 3.71 Å away), and lies 0.8 Å off the site. At a charge of +2, with five unpaired electrons and 84% of the atoms' spin on one Fe, it has 6 S at 2.39 to 2.67 Å, where Bi had 6 S at 2.80 to 2.95 Å, and lies 0.6 Å off the site, and 2 S atoms have moved 1.2 to 1.6 Å off their sites, and two S have formed a bond of 2.04 Å. At a charge of +3, with four unpaired electrons and 88% of the atoms' spin on one Fe, it has 6 S at 2.27 to 2.72 Å, where Bi had 6 S at 2.80 to 2.95 Å, and lies 0.6 Å off the site, and 2 S atoms have moved 1.2 to 1.5 Å off their sites, and two S have formed a bond of 2.03 Å.", "At a charge of −1 the defect can capture a hole from the valence-band top, which frees 1.35 eV. The atoms then move, by 2.9 amu^½ Å in mass-weighted distance, and give 0.41 eV to phonons, so the emission peaks at 0.94 eV. Of that relaxation, 0.22 eV is the correction for the cell's size, mostly for the ions' polarisation beyond it. The motion and its forces are only those within the cell. By the forces that set off that motion, the phonons' mean energy is 35 meV, and so the Huang–Rhys factor is 12. That makes the band 0.28 eV wide at half its height in the cold, and 0.37 eV at 300 K. The two states' parabolas cross 0.54 eV up, which is the classical barrier to capture without light. Any error in HSE06's gap passes into these energies. Stiff modes rule the phonons' mean energy, so the Huang–Rhys factor is a lower bound. This isn't the light of a transition within Fe's own d or f shells, which wasn't calculated. The hole is taken from its band's edge, though by this method it first traps itself in this crystal, by 0.22 eV, which would lower the zero-phonon line by as much. In our tests in GaN, this method's emission peaks were 0.15 to 0.9 eV too low.", "At a charge of +3 at least one starting structure didn't settle, or rearranged the whole cell, and is left out. Where Fe has a partly filled d or f shell, its levels are less sure, since r²SCAN misplaces such a shell. The spin isn't settled, since with two unpaired electrons the charge of +3 lies only about 0.08 eV higher than with four; and with three unpaired electrons the charge of +2 lies only about 0.13 eV higher than with five.", "With the Fermi level less than 0.50 eV above the valence-band top its energy is below zero, so it would form until it had pushed the Fermi level back.", "At a charge of −3, where it isn't stable, the last carriers may be the band's own, which only so small a cell holds near the defect. No charge more positive than +3 was calculated, though it may reach one, so a level may be missing, and the formation energy too high. Only the nearest neighbours are listed, so longer bonds may be left out.", "The remaining notes are on the crystal's structure and ground state.", "An estimate puts this formula's other structure higher. It rests on a stored DFT result in our DFT code's r²SCAN+D4, shifted by a fit to the scale of our DFT code's r²SCAN+rVV10. Only the shift depends on a structure that a learned potential relaxed.", "The ground state's band edges weren't searched for again with spin–orbit coupling, so its gap with that may be too wide."]}, "run_times": {"this_property": ["Our DFT code, r²SCAN single point (48 atoms, 12 k-points): 49 s on 4 vCPUs (AMD EPYC).", "Our DFT code, r²SCAN single point (48 atoms, 32 k-points): 18 s on 16 vCPUs (AMD EPYC).", "Our DFT code, r²SCAN single point with band energies, 4 runs (48 atoms): from 14 s (12 k-points, bands at 4 k-points) to 41 s (12 k-points, bands at 37 k-points) on 16 vCPUs (AMD EPYC), summing to 89 s.", "Our DFT code, HSE06 single point with band energies (48 atoms, 9 k-points, bands at 2 k-points): 4.8 min on 32 vCPUs (AMD EPYC).", "Our DFT code, r²SCAN DFPT Γ-point phonons, permittivity and Born charges with their ground state (48 atoms, 16 k-points, further k-points of its own for the field's response): 6.0 min on 16 vCPUs (AMD EPYC).", "Our DFT code, r²SCAN DFPT Γ-point phonons with their ground state (48 atoms, 72 k-points): 21 min on 16 vCPUs (AMD EPYC).", "pydefect, finite-size charge corrections, 47 runs: 2 to 4 s each on 4 vCPUs (AMD EPYC), summing to 1.8 min.", "Its runs, timed or not, include those on the perfect crystal, and any on an element, but not those behind its hull of competing phases."]}}